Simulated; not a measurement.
{"formula": "GdMoO5", "space_group": "P2_1/c", "property": "relaxed structure and formation energy", "method": {"name": "r²SCAN", "program": "dft", "known_error": "On oxides and halides in our tests, it missed measured formation enthalpies by 0.07 eV per atom and volumes by 1% on average. Its competing phases and elements may have used one too. Put on one zero, their energies agreed within 0.13 meV per atom in nine of ten, but about one magnetic run in fifty ended in another state."}, "notes": ["A learned potential took the relaxation's first steps, and DFT finished it. No distortion of lower symmetry was looked for, except any that an order of spins or orbitals brings, so the crystal may be unstable against one.", "The hull is built from a list of measured and predicted phases of these elements, in the same method. Most of those were relaxed by a learned potential and then loosely by DFT, which in a few left the potential's cell as it was.", "In our tests the cohesive energies of 22 transition metals missed by 0.4 eV per atom on average, and a compound carries its elements' errors in proportion.", "A label such as O1 counts that element's sites, in the structure's order.", "The formation energy is relative to ferromagnetic hcp Gd, bcc Mo and O₂ molecules.", "The gap in r²SCAN is typically 20 to 30% too narrow, by our tests.", "r²SCAN can choose the wrong magnetic order, or give one to a crystal that really has none."], "caution": "Some of these results are doubtful; see the notes after them.", "structure": {"cell": {"a": 5.324, "b": 12.596, "c": 6.927, "beta": 116.42}, "sites": [["Gd", "4e", 0.1575, 0.0612, 0.2839], ["Mo", "4e", 0.4176, 0.1361, 0.8554], ["O", "4e", 0.0455, 0.5549, 0.9884], ["O", "4e", 0.2101, 0.0578, 0.9551], ["O", "4e", 0.2693, 0.6596, 0.419], ["O", "4e", 0.2722, 0.2389, 0.2659], ["O", "4e", 0.4845, 0.5771, 0.8392]], "relaxed_in": "r²SCAN", "before_relaxation": {"source": "a calculated one from the Alexandria database", "space_group": "P2_1/c", "cell": {"a": 5.403, "b": 12.732, "c": 7.013, "beta": 116.56}, "sites": [["Gd", "4e", 0.1567, 0.0601, 0.2834], ["Mo", "4e", 0.4142, 0.1361, 0.8537], ["O", "4e", 0.0423, 0.555, 0.9867], ["O", "4e", 0.2054, 0.0591, 0.9556], ["O", "4e", 0.2695, 0.6577, 0.4191], ["O", "4e", 0.2738, 0.2369, 0.2678], ["O", "4e", 0.4855, 0.5762, 0.8409]]}}, "values": {"formation_energy_eV_per_atom": -2.6, "energy_above_hull_meV_per_atom": 53, "cohesive_energy_eV_per_atom": 6.01, "band_gap_eV": 2.63, "gap_is_direct": false, "least_direct_gap_eV": 2.73, "density_g_per_cm3": 5.32, "volume_Å3_per_atom": 14.86, "magnetic_order": "antiferromagnetic", "kind_of_order_is_decided_in_this_method": false, "net_moment_μB_per_formula_unit": 0.0, "dimensions_of_bonding": 3, "is_polar": false, "nearest_neighbours_Å": {"O–O": 1.5, "Mo–O": 1.73, "Gd–O": 2.28}, "neighbours": {"Gd": "8 O at 2.28 to 2.46 Å", "Mo": "4 O at 1.73 to 1.83 Å [MoO₄ tetrahedron, angles 105 to 119°]", "O1": "1 O at 1.50 Å and 2 Gd at 2.28 and 2.29 Å", "O2 and O5": "1 Mo at 1.81 to 1.83 Å and 2 Gd at 2.37 to 2.46 Å", "O3 and O4": "1 Mo at 1.73 to 1.74 Å and 1 Gd at 2.34 to 2.42 Å"}, "shortest_distances_of_other_pairs_Å": {"Gd–Mo": 3.69, "Gd–Gd": 3.85, "Mo–Mo": 3.87}, "lowest_mixture_of_other_formulas": [{"formula": "Gd2Mo3O12", "space_group": "C2/c", "share_of_atoms": 0.607, "formation_energy_eV_per_atom": -2.701, "structure_is_from": "the Materials Project"}, {"formula": "Gd2MoO6", "space_group": "C2/c", "share_of_atoms": 0.321, "formation_energy_eV_per_atom": -3.147, "structure_is_from": "the Materials Project"}, {"formula": "O2", "space_group": "C2/m", "share_of_atoms": 0.071, "formation_energy_eV_per_atom": -0.028, "structure_is_from": "the Materials Project"}], "energy_above_that_mixture_meV_per_atom": 53}, "notes_on_the_results": {"notes": ["The lowest orders that were compared lie within 1 meV per magnetic atom of each other, so in this method the crystal would order only below about 10 K, if at all, unless other pairs of spins couple more strongly.", "Through its 8 O, Gd shares edges with 3 Gd, and corners with 6 Mo. Through its 4 O, Mo shares corners with 6 Gd.", "No other structure of this formula was found to lie lower.", "The magnetic order is undecided, since the lowest states are too close to rank with confidence.", "The band gap is indirect, from the zone-boundary point k = (0, 0.5, 0) to a point near k = (0.04, 0.08, 0.47). The least direct gap lies at Γ. Here k is in the reciprocal axes of the conventional cell."]}, "run_times": {"relaxation_and_ground_state": ["The learned potential PET-OMat, first guess at the structure, which DFT may not use (28 atoms): 8 s on 4 vCPUs (Intel Xeon).", "r²SCAN single point (28 atoms, 24 k-points, spin-polarised): 22 s on 4 vCPUs (AMD EPYC 9R45).", "r²SCAN single point, 19 runs (spin-polarised): from 9 s (28 atoms, 24 k-points, light settings) to 64 s (28 atoms, 96 k-points) on 16 vCPUs, summing to 6.2 min.", "r²SCAN relaxation (28 atoms, 24 k-points, spin-polarised, 6 steps): 15 s on 16 vCPUs (AMD EPYC).", "r²SCAN single point with band energies, 3 runs (28 atoms, 96 k-points, spin-polarised): from 73 s (bands at 40 k-points) to 93 s (bands at 64 k-points) on 16 vCPUs (AMD EPYC), summing to 4.0 min.", "Together these used 2.8 vCPU-hours."]}}